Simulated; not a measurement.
{"subject": "A step of wet etching: the Si–O bond of Si(CH₃)₂(OH)–OSi(OH)₃, attacked in water by H₃PO₄ with H₃O⁺, with 3 further water molecules", "context": "The cluster is a free molecule that stands for one site of a low-k organosilicate, with no lattice to hold it. The etchant is met in hot phosphoric acid. Clusters and etchants are crossed systematically, so this needn't be a workable etch, and one step's rate isn't a film's etch rate.", "cluster_smiles": "C[Si:1](C)(O)[O:2][Si](O)(O)O", "etchant_smiles": "[OH:3]P(O)(O)=O.[OH3+]", "numbered_atoms": "1 is the centre, 2 leaves it, and 3 or an atom like it attacks. Protons on N, O, S and halogens are free to move, so the names are of the starting forms.", "total_charge": 1, "method": {"search": "A learned potential (OrbMol-v2), with a correction for the solvent that we fitted to DFT, searched at random for the complexes, intermediates and saddles, with protons passing directly or by way of the other molecules. It kept only paths on which the named etchant breaks the named bond, though a water may bind the centre too, and which leave the cluster's other bonds whole. So an attack by another of the molecules, on another bond or on a capping group may be faster. Most of that search ran on a quicker network that we taught to copy the potential, which then refined the lowest. All structures are closed shells, so no path by way of radicals, or of the solid's own electrons and holes, was searched.", "structures_and_vibrations": "B3LYP-D4 in PySCF, in a C-PCM continuum of water with SMD's radii (but at least 2 Å for metals), then converged the lowest candidates, followed each saddle downhill to both its ends by relaxations in short steps, and gave the vibrations, by differences of its forces. Its basis is def2-SVP on H to F, and def2-TZVP on heavier atoms without the main groups' f functions, with diffuse functions on N, chalcogens and halogens. Every structure, vibration and energy here is from DFT or beyond. ", "energies": "Final energies are single points by PySCF, in the def2-TZVPD basis with density fitting, in SMD's continuum of water at 25 °C, with SMD18's radii for Br and I and at least 2 Å for each metal. Elements past Kr have def2's scalar-relativistic core potentials, and there is no other relativity, no spin–orbit coupling and no counterpoise correction. The second continuum is C-PCM, with 1.2 times the van der Waals radii (1.32 Å for H, and at least 2.4 Å for metals) and no surface tensions. The values in a vacuum are on the same structures. There most ions with two or more negative charges don't bind their last electrons, which only the basis holds in. CCSD(T) is a composite estimate of its basis limit in a vacuum, with ωB97M-V's solvation energy added: Hartree–Fock in quadruple zeta, MP2's correlation extrapolated from triple and quadruple zeta (both by PySCF), and Psi4's DLPNO-CCSD(T) less its local MP2 in triple zeta, with its normal cut-offs, but for a tight one on pairs and looser ones on triples. The bases are jun-cc-pV(n+d)Z for H, B to F and Al to Cl, cc-pwCVnZ for the d block, and aug-cc-pwCVnZ less its highest diffuse shell for the heavier p block, with core potentials from Cu on. The d block's outer cores and the heavier p block's d shells are correlated, and other cores are frozen. On 14 small reactions of ours, the local approximation was 0.014 eV (0.6% of their mean size) from canonical CCSD(T) on average, and at most 0.04 eV (3%), and bound every complex a little too weakly.", "charges_and_bond_orders": "Charges, Wiberg's bond orders (both in intrinsic atomic orbitals) and frontier levels are ωB97M-V's in SMD. Atoms are numbered by their lines in that point's own structure, and angles are in degrees.", "free_energies": "A free energy adds to each method's energy the zero-point and thermal terms of a rigid rotor and harmonic oscillator, with Grimme's free-rotor entropy for soft modes, at 1 mol/L. Each state is the lowest arrangement that was found for it, with no symmetry number or entropy of conformers, so values are for one bond. Changes of conformer and of hydrogen bonds, the moves of protons away from an intermediate's centre or within the reactants' and products' complexes, and a metal's uptake of water are all taken to be fast.", "barriers_and_rates": "The barrier is the largest rise in free energy along the path, from the separate reactants, their complex, or any intermediate that is reached before that rise's top. B3LYP-D4, with estimated thermal terms, judges which minima off the path are so reached. But where such a minimum seemed deep enough to raise the barrier, and its way in lay within about 30 kJ/mol of that top, ωB97M-V at 25 °C settles it for all methods. Every method's barrier is along the path that is lowest by ωB97M-V, which needn't be its own lowest. Rates are Eyring's, with no tunnelling or recrossing. The continuum is that of pure water at 25 °C at every temperature, which is a rough stand-in for a hot or concentrated bath, and its own entropy is counted in the energy. Bringing molecules together costs a gas's entropy here, so a barrier from the separate reactants probably grows too fast with temperature, by roughly 15 kJ/mol in 100 K, and these rates give no reliable activation energy."}, "known_errors": "These calculations missed their check against measurements, in every method. On 31 measured rates of molecules in water, ωB97M-V's barriers are 13 kJ/mol (17%) off on average, which is over a hundredfold in rate. It orders 49 of 53 clearly different pairs of molecules' rates rightly, but its differences are about as far off as the measured ones are large. Against 19 etch rates of Si, Ge and their compounds, each taken as one site's barrier, it's 27 kJ/mol (30%) off, and orders only 16 of 21 clear pairs rightly, so it doesn't predict selectivities. Its 22 activation energies are 30 kJ/mol (51%) too low on average. No molecule tested an oxidation, fluoride's attack on Si, or any bond of Si or Ge but Si–O, and nothing tested HfO₂, ZrO₂, a low-k film or any III–V compound but AlN. For Si–O bonds, ωB97M-V's barriers are 13 kJ/mol (19%) too high on average for four methylsiloxanes with H₃O⁺ and OH⁻, but 30 (30%) too low against six etch rates of silica. In our own tests, three new searches in place of the one, with an earlier and less thorough way of following them up, moved 102 barriers by 4 kJ/mol (6%) on average, 13 of them by over 10, and by at most 26. Converging and vibrating the structures again in a triple-zeta basis on every atom moved 21 smaller cases' barriers by 1.2 kJ/mol (1.4%) on average, and by at most 4. The forces leave out the grid's response. Adding it, on a finer grid, moved 34 structures' free energies by 0.3 kJ/mol on average (0.4% of a typical barrier), and by at most 3.", "separate_reactants": {"about": "The zero of every level is the cluster alone at 1 mol/L, and the etchant together with its waters at 1 mol/L, each in the continuum. That leaves out the coming together of H₃PO₄ and H₃O⁺ from a dilute bath, whose free energy is +10 kJ/mol by ωB97M-V at 1 mol/L, from three waters round each. The etchant's waters are arranged as in a further search, for forms with fewer hydrogen bonds, whose softer vibrations lower the free energy. ", "cluster": {"centre": "Si2", "centre's_charge": 1.74, "centre's_neighbours": [{"atoms": "Si2–O5", "group": "O(Si), which leaves", "length_ang": 1.662, "bond_order": 0.69, "charge": -1.02, "hydrogen_bonds_accepted": 0}, {"atoms": "Si2–C1", "group": "CH₃", "length_ang": 1.854, "bond_order": 0.81, "charge": -0.94, "angle_from_the_leaving_atom": 108}, {"atoms": "Si2–C3", "group": "CH₃", "length_ang": 1.847, "bond_order": 0.83, "charge": -0.92, "angle_from_the_leaving_atom": 108}, {"atoms": "Si2–O4", "group": "OH", "length_ang": 1.663, "bond_order": 0.75, "charge": -0.91, "hydrogen_bonds_accepted": 0, "angle_from_the_leaving_atom": 109}], "highest_filled_eV": -10.476, "lowest_empty_eV": 0.601}, "etchant_with_its_waters": {"molecules": "H₄PO₄⁺ + 4 H₂O", "highest_filled_eV": -12.009, "imaginary_modes_counted_as_real_per_cm": ["22i"]}}, "mechanism": "associative: the centre takes a new group, and the bond breaks afterwards", "lowest_path_found": [{"point": "the reactants' complex", "molecules": "Si₂C₂H₁₀O₅ + H₃PO₄ + H₃O⁺ + 3 H₂O", "free_energy_at_25_C_kJ_per_mol": {"ωB97M-V": 26.1, "PBE0-D3(BJ)": 12.4, "r²SCAN-D4": 15.1, "LC-ωPBE-D3(BJ)": 28.2, "ωB97M-V in C-PCM": 35.7}, "energy_without_thermal_terms_by_ωB97M-V_kJ_per_mol": -79.1, "centre": "Si2", "centre's_charge": 1.73, "centre's_neighbours": [{"atoms": "Si2–O5", "group": "O(Si), which leaves", "length_ang": 1.655, "bond_order": 0.7, "charge": -1.01, "hydrogen_bonds_accepted": 0}, {"atoms": "Si2–C1", "group": "CH₃", "length_ang": 1.848, "bond_order": 0.83, "charge": -0.92, "angle_from_the_leaving_atom": 109}, {"atoms": "Si2–C3", "group": "CH₃", "length_ang": 1.853, "bond_order": 0.81, "charge": -0.93, "angle_from_the_leaving_atom": 108}, {"atoms": "Si2–O4", "group": "OH", "length_ang": 1.666, "bond_order": 0.73, "charge": -0.88, "hydrogen_bonds_accepted": 1, "angle_from_the_leaving_atom": 108}]}, {"point": "saddle 1", "what": "Between the two ends of its descents, Si2–O10 forms.", "unstable_mode_per_cm": "104i", "that_mode_mostly_changes": ["Si2–O10"], "free_energy_at_25_C_kJ_per_mol": {"ωB97M-V": 62.5, "PBE0-D3(BJ)": 64.6, "r²SCAN-D4": 65.2, "LC-ωPBE-D3(BJ)": 67.7, "ωB97M-V in C-PCM": 64.5}, "energy_without_thermal_terms_by_ωB97M-V_kJ_per_mol": -32.5, "centre": "Si2", "centre's_charge": 1.67, "centre's_neighbours": [{"atoms": "Si2–O5", "group": "O(Si), which leaves", "length_ang": 1.648, "bond_order": 0.72, "charge": -1.0, "hydrogen_bonds_accepted": 0}, {"atoms": "Si2–C1", "group": "CH₃", "length_ang": 1.852, "bond_order": 0.86, "charge": -0.9, "angle_from_the_leaving_atom": 118}, {"atoms": "Si2–C3", "group": "CH₃", "length_ang": 1.848, "bond_order": 0.86, "charge": -0.9, "angle_from_the_leaving_atom": 115}, {"atoms": "Si2–O4", "group": "OH₂", "length_ang": 1.851, "bond_order": 0.47, "charge": -0.7, "hydrogen_bonds_accepted": 0, "angle_from_the_leaving_atom": 95}, {"atoms": "Si2–O10", "group": "O(P)", "length_ang": 2.32, "bond_order": 0.2, "charge": -1.01, "hydrogen_bonds_accepted": 0, "angle_from_the_leaving_atom": 83}]}, {"point": "intermediate 1", "what": "an adduct", "molecules": "Si₂C₂H₁₄PO₉⁺ + 4 H₂O", "free_energy_at_25_C_kJ_per_mol": {"ωB97M-V": 52.2, "PBE0-D3(BJ)": 54.5, "r²SCAN-D4": 54.9, "LC-ωPBE-D3(BJ)": 56.7, "ωB97M-V in C-PCM": 49.5}, "energy_without_thermal_terms_by_ωB97M-V_kJ_per_mol": -40.7, "centre": "Si2", "centre's_charge": 1.66, "centre's_neighbours": [{"atoms": "Si2–O5", "group": "O(Si), which leaves", "length_ang": 1.657, "bond_order": 0.7, "charge": -1.0, "hydrogen_bonds_accepted": 0}, {"atoms": "Si2–C1", "group": "CH₃", "length_ang": 1.861, "bond_order": 0.84, "charge": -0.9, "angle_from_the_leaving_atom": 119}, {"atoms": "Si2–C3", "group": "CH₃", "length_ang": 1.855, "bond_order": 0.85, "charge": -0.9, "angle_from_the_leaving_atom": 116}, {"atoms": "Si2–O4", "group": "OH₂", "length_ang": 2.065, "bond_order": 0.32, "charge": -0.72, "hydrogen_bonds_accepted": 0, "angle_from_the_leaving_atom": 87}, {"atoms": "Si2–O10", "group": "O(P)", "length_ang": 1.893, "bond_order": 0.42, "charge": -0.96, "hydrogen_bonds_accepted": 0, "angle_from_the_leaving_atom": 90}]}, {"point": "saddle 2", "what": "Between the two ends of its descents, Si2–O5 breaks, H34 moves from O4 to O15 and H38 moves from O17 to O5.", "unstable_mode_per_cm": "537i", "that_mode_mostly_changes": ["O5–H38", "O17–H38"], "free_energy_at_25_C_kJ_per_mol": {"ωB97M-V": 103.3, "PBE0-D3(BJ)": 99.8, "r²SCAN-D4": 98.3, "LC-ωPBE-D3(BJ)": 102.7, "ωB97M-V in C-PCM": 113.3}, "energy_without_thermal_terms_by_ωB97M-V_kJ_per_mol": 16.9, "centre": "Si2", "centre's_charge": 1.66, "centre's_neighbours": [{"atoms": "Si2–O5", "group": "O(Si), which leaves", "length_ang": 1.912, "bond_order": 0.41, "charge": -0.93, "hydrogen_bonds_accepted": 1}, {"atoms": "Si2–C1", "group": "CH₃", "length_ang": 1.861, "bond_order": 0.84, "charge": -0.9, "angle_from_the_leaving_atom": 92}, {"atoms": "Si2–C3", "group": "CH₃", "length_ang": 1.859, "bond_order": 0.84, "charge": -0.9, "angle_from_the_leaving_atom": 95}, {"atoms": "Si2–O4", "group": "OH₂", "length_ang": 1.764, "bond_order": 0.57, "charge": -0.7, "hydrogen_bonds_accepted": 0, "angle_from_the_leaving_atom": 83}, {"atoms": "Si2–O10", "group": "O(P)", "length_ang": 1.858, "bond_order": 0.46, "charge": -0.98, "hydrogen_bonds_accepted": 0, "angle_from_the_leaving_atom": 169}], "other_changing_bonds": [{"atoms": "O4–H34", "length_ang": 1.03, "bond_order": 0.63}, {"atoms": "O5–H38", "length_ang": 1.242, "bond_order": 0.38}, {"atoms": "O15–H34", "length_ang": 1.519, "bond_order": 0.19}, {"atoms": "O17–H38", "length_ang": 1.179, "bond_order": 0.45}]}, {"point": "the products' complex", "molecules": "SiC₂H₉PO₅ + SiH₄O₄ + H₃O⁺ + 3 H₂O", "free_energy_at_25_C_kJ_per_mol": {"ωB97M-V": 25.2, "PBE0-D3(BJ)": 14.3, "r²SCAN-D4": 17.6, "LC-ωPBE-D3(BJ)": 24.4, "ωB97M-V in C-PCM": 38.8}, "energy_without_thermal_terms_by_ωB97M-V_kJ_per_mol": -67.1, "centre": "Si2", "centre's_charge": 1.72, "centre's_neighbours": [{"atoms": "Si2–O5", "group": "OH(Si), which leaves", "length_ang": 3.862, "bond_order": 0, "charge": -0.9, "hydrogen_bonds_accepted": 1}, {"atoms": "Si2–C1", "group": "CH₃", "length_ang": 1.842, "bond_order": 0.85, "charge": -0.92}, {"atoms": "Si2–C3", "group": "CH₃", "length_ang": 1.842, "bond_order": 0.85, "charge": -0.92}, {"atoms": "Si2–O4", "group": "OH", "length_ang": 1.664, "bond_order": 0.74, "charge": -0.86, "hydrogen_bonds_accepted": 1}, {"atoms": "Si2–O10", "group": "O(P)", "length_ang": 1.69, "bond_order": 0.64, "charge": -0.96, "hydrogen_bonds_accepted": 0}], "imaginary_modes_counted_as_real_per_cm": ["14i"]}], "barrier": {"at_25_C_kJ_per_mol": {"ωB97M-V": 103.3, "PBE0-D3(BJ)": 99.8, "r²SCAN-D4": 98.3, "LC-ωPBE-D3(BJ)": 102.7, "ωB97M-V in C-PCM": 113.3}, "range_over_the_methods_kJ_per_mol": 15.0, "that_range_as_percent_of_ωB97M-V's_barrier": 15, "by_ωB97M-V_it_runs": "from the separate reactants to saddle 2", "its_parts_by_ωB97M-V_kJ_per_mol": {"energy_in_a_vacuum": 43.8, "the_continuum": -26.9, "zero_point_energy": 16.6, "thermal_enthalpy": -8.0, "minus_T_times_entropy": 77.8}, "the_same_rise_by_the_structures'_B3LYP-D4_kJ_per_mol": 96.7}, "rates": [{"celsius": 25, "barrier_by_ωB97M-V_kJ_per_mol": 103.3, "log10_of_the_rate_per_second_with_1_mol_per_L_of_etchant_with_its_parts_together": {"ωB97M-V": -5.3, "PBE0-D3(BJ)": -4.7, "r²SCAN-D4": -4.4, "LC-ωPBE-D3(BJ)": -5.2, "ωB97M-V in C-PCM": -7.0}}, {"celsius": 80, "barrier_by_ωB97M-V_kJ_per_mol": 116.9, "log10_of_the_rate_per_second_with_1_mol_per_L_of_etchant_with_its_parts_together": {"ωB97M-V": -4.4, "PBE0-D3(BJ)": -3.9, "r²SCAN-D4": -3.7, "LC-ωPBE-D3(BJ)": -4.3, "ωB97M-V in C-PCM": -5.9}}, {"celsius": 160, "barrier_by_ωB97M-V_kJ_per_mol": 136.5, "log10_of_the_rate_per_second_with_1_mol_per_L_of_etchant_with_its_parts_together": {"ωB97M-V": -3.5, "PBE0-D3(BJ)": -3.1, "r²SCAN-D4": -2.9, "LC-ωPBE-D3(BJ)": -3.4, "ωB97M-V in C-PCM": -4.7}}], "another_path": {"mechanism": "direct: no adduct of the new group was found to lie on the path", "points": ["the reactants' complex", {"point": "saddle 3", "what": "Between the two ends of its descents, Si2–O10 forms, Si2–O5 breaks and H34 moves from O15 to O5.", "unstable_mode_per_cm": "440i", "that_mode_mostly_changes": ["O5–H34", "O15–H34"], "free_energy_at_25_C_kJ_per_mol": {"ωB97M-V": 106.9, "PBE0-D3(BJ)": 103.5, "r²SCAN-D4": 101.8, "LC-ωPBE-D3(BJ)": 108.8, "ωB97M-V in C-PCM": 123.6}, "energy_without_thermal_terms_by_ωB97M-V_kJ_per_mol": 13.6, "centre": "Si2", "centre's_charge": 1.65, "centre's_neighbours": [{"atoms": "Si2–O5", "group": "O(Si), which leaves", "length_ang": 1.875, "bond_order": 0.42, "charge": -0.94, "hydrogen_bonds_accepted": 1}, {"atoms": "Si2–C1", "group": "CH₃", "length_ang": 1.861, "bond_order": 0.84, "charge": -0.89, "angle_from_the_leaving_atom": 95}, {"atoms": "Si2–C3", "group": "CH₃", "length_ang": 1.866, "bond_order": 0.83, "charge": -0.89, "angle_from_the_leaving_atom": 93}, {"atoms": "Si2–O4", "group": "OH", "length_ang": 1.709, "bond_order": 0.67, "charge": -0.84, "hydrogen_bonds_accepted": 1, "angle_from_the_leaving_atom": 87}, {"atoms": "Si2–O10", "group": "O(P)", "length_ang": 1.992, "bond_order": 0.37, "charge": -0.99, "hydrogen_bonds_accepted": 0, "angle_from_the_leaving_atom": 173}], "other_changing_bonds": [{"atoms": "O5–H34", "length_ang": 1.266, "bond_order": 0.36}, {"atoms": "O15–H34", "length_ang": 1.16, "bond_order": 0.47}], "other_imaginary_modes_counted_as_real_per_cm": ["17i"]}, "the products' complex"], "barrier_at_25_C_kJ_per_mol": {"ωB97M-V": 106.9, "PBE0-D3(BJ)": 103.5, "r²SCAN-D4": 101.8, "LC-ωPBE-D3(BJ)": 108.8, "ωB97M-V in C-PCM": 123.6}}, "net_reaction": {"about": "That bond's reaction with the neutral reagent, between separate molecules in the continuum with no explicit water, each at 1 mol/L but for water, which is pure. Against eight measured equilibria, ωB97M-V's net reactions are 28 kJ/mol (109%) too favourable for the four in which HF replaces a borate's OH, and 6 (47%) off on average for the rest.", "smiles": "C[Si](C)(O)O[Si](O)(O)O + O=P(O)(O)O >> C[Si](C)(O)OP(=O)(O)O + O[Si](O)(O)O", "free_energy_at_25_C_kJ_per_mol": {"ωB97M-V": 1.5, "PBE0-D3(BJ)": 0.1, "r²SCAN-D4": 1.4, "LC-ωPBE-D3(BJ)": 1.0, "CCSD(T)": 1.8, "ωB97M-V in C-PCM": 0.8}, "energy_without_thermal_terms_by_ωB97M-V_kJ_per_mol": 0.3}, "other_saddles_or_held_points": {"about": "These are the structures' own B3LYP-D4 energies, with no thermal terms, above the reactants' complex. None is on the paths above.", "list": [{"between": ["the products' complex", "an adduct"], "is_a_saddle": true, "energy_kJ_per_mol": 80.5, "changing_bonds_ang": ["Si–O 2.35", "O–H 1.07", "O–H 1.41"]}, {"between": ["an adduct", "a side reaction's product"], "is_a_saddle": true, "energy_kJ_per_mol": 88.5, "changing_bonds_ang": ["Si–O 2.55", "O–H 1.14", "O–H 1.29"]}]}, "starts_in_the_search": 8694, "series": ["Si–OSi(OH)₃, with OH or CH₃ on the centre, in which what changes is the number of CH₃ groups on the centre", "Si(CH₃)₂(OH)–OSi(OH)₃ with each etchant"], "structures_ang": {"the separate cluster": ["C -1.664 -0.910 -0.909", "Si -0.619 0.606 -0.690", "C -1.565 2.160 -0.373", "O 0.305 0.890 -2.043", "O 0.395 0.354 0.603", "Si 1.507 -0.629 1.241", "O 2.717 0.199 1.962", "O 0.925 -1.511 2.490", "O 2.026 -1.560 -0.007", "H -2.238 -1.118 0.008", "H -1.037 -1.790 -1.127", "H -2.376 -0.781 -1.740", "H -0.884 3.019 -0.255", "H -2.253 2.375 -1.207", "H -2.163 2.066 0.548", "H 0.799 0.147 -2.421", "H 3.251 0.804 1.426", "H 0.165 -2.091 2.334", "H 2.707 -2.229 0.160"], "the reactants' complex": ["C -0.233 2.360 2.509", "Si 0.453 0.668 2.221", "C 1.252 -0.102 3.704", "O -0.815 -0.276 1.696", "O 1.575 0.742 1.006", "Si 2.395 0.024 -0.193", "O 2.188 -1.585 -0.245", "O 4.012 0.195 -0.007", "O 1.899 0.709 -1.607", "O -0.691 -2.888 -2.259", "P -1.245 -3.003 -0.801", "O -2.673 -2.379 -0.720", "O -1.597 -4.533 -0.646", "O -0.298 -2.475 0.225", "O 0.023 -0.524 -3.073", "O -1.596 1.271 -2.121", "O 0.285 2.913 -1.357", "O -2.688 0.158 -0.089", "H 0.570 3.063 2.783", "H -0.969 2.345 3.329", "H -0.735 2.740 1.605", "H 2.110 0.503 4.043", "H 0.537 -0.183 4.539", "H 1.620 -1.113 3.465", "H 0.415 3.699 -1.913", "H 1.277 -1.953 -0.118", "H 4.406 1.072 -0.122", "H 1.408 1.563 -1.536", "H -0.614 -1.148 1.272", "H -2.724 -1.396 -0.480", "H -0.841 -5.142 -0.719", "H -0.378 -1.971 -2.561", "H 0.193 -0.488 -4.028", "H 0.832 -0.158 -2.622", "H -1.037 0.539 -2.555", "H -2.058 0.865 -1.300", "H -0.933 1.966 -1.799", "H 0.222 3.243 -0.444", "H -2.032 0.141 0.669", "H -3.516 0.535 0.249"], "saddle 1": ["C 2.655 0.553 -0.631", "Si 1.105 0.311 -1.615", "C 0.841 1.011 -3.305", "O 1.518 -1.422 -2.116", "O -0.276 -0.099 -0.815", "Si -1.081 -1.035 0.227", "O -2.205 -0.065 0.915", "O -0.078 -1.671 1.369", "O -1.769 -2.288 -0.541", "O 0.526 2.443 -0.904", "P -0.161 2.739 0.380", "O -1.710 2.474 0.419", "O -0.043 4.298 0.630", "O 0.484 1.951 1.558", "O -0.767 1.774 3.763", "O -2.664 -0.224 3.529", "O -0.614 -2.715 -3.017", "O 2.119 -2.842 -0.033", "H 2.931 1.613 -0.558", "H 3.486 -0.001 -1.095", "H 2.514 0.163 0.388", "H -0.179 1.413 -3.393", "H 0.993 0.251 -4.085", "H 1.545 1.839 -3.483", "H -3.559 -0.011 3.841", "H -2.438 -0.173 1.879", "H 0.326 -1.066 2.011", "H -1.431 -2.516 -1.439", "H -1.974 1.518 0.596", "H -0.468 -3.637 -3.287", "H -0.475 4.631 1.436", "H -1.431 1.045 3.749", "H -0.030 1.884 2.451", "H -0.168 1.570 4.497", "H -2.447 -1.081 3.931", "H 1.821 -2.023 -1.347", "H 0.772 -1.921 -2.568", "H -1.087 -2.301 -3.758", "H 2.012 -3.796 -0.172", "H 1.406 -2.590 0.595"], "intermediate 1": ["C 2.685 0.573 -0.608", "Si 1.063 0.540 -1.521", "C 0.847 1.053 -3.290", "O 1.566 -1.368 -2.128", "O -0.263 -0.130 -0.787", "Si -1.060 -1.068 0.246", "O -2.210 -0.101 0.913", "O -0.082 -1.673 1.426", "O -1.715 -2.343 -0.510", "O 0.544 2.253 -0.906", "P -0.172 2.656 0.360", "O -1.709 2.396 0.364", "O -0.020 4.218 0.427", "O 0.470 1.951 1.572", "O -0.746 1.735 3.739", "O -2.650 -0.238 3.535", "O -0.699 -2.632 -3.029", "O 2.116 -2.855 0.058", "H 3.017 1.604 -0.424", "H 3.470 0.038 -1.161", "H 2.565 0.078 0.369", "H -0.194 1.376 -3.449", "H 1.087 0.258 -4.009", "H 1.493 1.921 -3.499", "H -3.535 -0.012 3.864", "H -2.445 -0.202 1.876", "H 0.287 -1.054 2.077", "H -1.415 -2.521 -1.436", "H -1.987 1.443 0.579", "H -0.601 -3.534 -3.376", "H -0.477 4.660 1.165", "H -1.416 1.007 3.724", "H -0.059 1.863 2.483", "H -0.128 1.512 4.453", "H -2.433 -1.093 3.942", "H 1.832 -1.955 -1.367", "H 0.806 -1.836 -2.554", "H -1.199 -2.150 -3.708", "H 1.968 -3.805 -0.069", "H 1.399 -2.563 0.660"], "saddle 2": ["C -0.416 -1.822 -1.887", "Si -0.731 -0.646 -0.480", "C -1.761 -1.058 1.012", "O -0.005 0.960 -0.548", "O 0.929 -1.110 0.348", "Si 1.436 -1.383 1.885", "O 0.730 -2.661 2.614", "O 3.050 -1.602 1.692", "O 1.064 -0.133 2.864", "O -2.177 0.098 -1.379", "P -2.664 1.450 -1.909", "O -4.113 1.713 -1.374", "O -1.676 2.542 -1.620", "O -2.861 1.377 -3.481", "O 1.765 1.862 1.047", "O -4.458 1.441 1.183", "O 2.671 -0.778 -1.297", "O 4.109 1.109 -0.146", "H -1.372 -2.228 -2.251", "H 0.248 -2.651 -1.608", "H 0.046 -1.275 -2.726", "H -1.729 -0.216 1.724", "H -1.405 -1.954 1.537", "H -2.808 -1.213 0.719", "H -3.504 0.716 -3.795", "H 0.874 -3.548 2.250", "H 3.589 -1.787 2.475", "H 1.284 0.739 2.470", "H -4.233 1.616 -0.368", "H -3.847 0.769 1.528", "H 4.557 1.747 -0.726", "H 2.665 1.698 0.668", "H 1.688 2.821 1.168", "H 0.725 1.308 0.088", "H -4.238 2.252 1.671", "H -0.555 1.731 -0.944", "H 3.297 -0.090 -0.917", "H 1.840 -0.986 -0.487", "H 3.188 -1.586 -1.456", "H 4.797 0.779 0.456"], "the products' complex": ["C 1.990 -0.996 2.561", "Si 0.631 -1.184 1.333", "C 0.041 -2.898 1.007", "O -0.607 -0.183 1.818", "O -2.772 0.286 0.247", "Si -2.609 0.192 -1.385", "O -1.824 -1.206 -1.722", "O -4.053 0.133 -2.144", "O -1.741 1.425 -1.983", "O 1.169 -0.592 -0.156", "P 1.670 0.702 -0.875", "O 2.002 0.264 -2.329", "O 0.670 1.819 -0.796", "O 3.007 1.158 -0.221", "O 4.797 -0.672 0.059", "O -0.373 2.396 1.468", "O 0.318 -1.285 -3.429", "O -2.914 2.880 1.142", "H 2.877 -1.569 2.245", "H 1.672 -1.368 3.548", "H 2.280 0.061 2.664", "H -0.782 -2.900 0.276", "H 0.861 -3.517 0.609", "H -0.319 -3.360 1.940", "H 3.726 0.439 -0.105", "H -2.159 -2.056 -1.400", "H -4.718 0.817 -1.973", "H -0.856 1.614 -1.582", "H -0.483 -1.291 -2.852", "H 5.481 -0.422 0.701", "H -0.428 1.435 1.785", "H 1.311 -0.346 -2.803", "H 4.378 -1.463 0.439", "H 0.054 2.296 0.540", "H -3.165 3.536 0.470", "H -1.444 -0.180 1.288", "H 0.013 -0.961 -4.291", "H -1.337 2.689 1.340", "H -3.401 3.126 1.946", "H -2.963 1.182 0.619"], "saddle 3": ["C 2.675 0.480 0.277", "Si 0.823 0.614 0.144", "C -0.289 0.390 1.626", "O 0.169 1.124 -1.350", "O 0.580 -1.148 -0.450", "Si -0.034 -1.754 -1.843", "O 0.391 -3.313 -2.028", "O -1.671 -1.582 -1.706", "O 0.547 -1.026 -3.184", "O 0.985 2.555 0.562", "P 0.086 3.690 0.999", "O 0.325 3.808 2.573", "O 0.623 5.053 0.368", "O -1.372 3.622 0.670", "O 1.353 -2.757 1.193", "O -2.302 1.981 -1.025", "O -3.370 -0.132 -0.111", "O 0.234 -4.936 0.221", "H 3.045 1.023 1.160", "H 3.137 0.941 -0.612", "H 3.013 -0.564 0.331", "H -1.245 0.909 1.464", "H -0.507 -0.667 1.831", "H 0.178 0.836 2.516", "H -2.021 2.670 -0.308", "H 0.253 -3.952 -1.294", "H -2.224 -1.883 -2.444", "H 0.523 -0.055 -3.126", "H -0.212 4.491 3.012", "H -1.419 1.584 -1.303", "H 1.571 5.226 0.507", "H 0.977 -3.654 0.935", "H 2.322 -2.827 1.149", "H 0.996 -1.987 0.402", "H -2.806 1.192 -0.580", "H 0.508 1.990 -1.629", "H -3.195 -0.256 0.835", "H -2.754 -0.748 -0.576", "H -0.634 -5.171 0.590", "H 0.742 -5.764 0.200"]}, "run_times": ["search by a learned potential (OrbMol-v2) plus a model of solvation (40 atoms): 949 s on 32 vCPUs (AMD EPYC).", "convergence of saddles, with the descents to their ends, by B3LYP-D4 in C-PCM water, in PySCF, 11 runs (40 atoms): 220 to 8,675 s each on 16 vCPUs (AMD EPYC, Intel Xeon).", "relaxation of the lowest candidates by B3LYP-D4 in C-PCM water, in PySCF, 4 runs (40 atoms): 383 to 1,325 s each on 16 vCPUs (AMD EPYC, Intel Xeon).", "vibrations by B3LYP-D4 in C-PCM water, in PySCF, 12 runs (40 atoms): 1,171 to 1,905 s each on 32 vCPUs (AMD EPYC, Intel Xeon).", "def2-TZVPD single points in PySCF, in four functionals in SMD water, and in ωB97M-V also in C-PCM and a vacuum, 9 runs (40 atoms): 884 to 1,193 s each on 16 vCPUs (AMD EPYC, Intel Xeon).", "search by a learned potential (OrbMol-v2) plus a model of solvation, 4 runs (18 to 21 atoms): 205 to 1,065 s each on 16 vCPUs (AMD EPYC, Intel Xeon).", "relaxation of the lowest candidates by B3LYP-D4 in C-PCM water, in PySCF, 4 runs (18 to 21 atoms): 169 to 338 s each on 8 vCPUs (AMD EPYC).", "vibrations by B3LYP-D4 in C-PCM water, in PySCF, 4 runs (18 to 21 atoms): 224 to 357 s each on 16 vCPUs (AMD EPYC, Intel Xeon).", "def2-TZVPD single points in PySCF, in four functionals in SMD water, and in ωB97M-V also in C-PCM and a vacuum, 6 runs (8 to 21 atoms): 118 to 673 s each on 4 vCPUs (AMD EPYC, Intel Xeon).", "search by a learned potential (OrbMol-v2) plus a model of solvation, 2 runs (8 to 9 atoms): 161 to 208 s each on 4 vCPUs (AMD EPYC).", "relaxation of the lowest candidates by B3LYP-D4 in C-PCM water, in PySCF, 2 runs (8 to 9 atoms): 57 to 66 s each on 4 vCPUs (AMD EPYC).", "vibrations by B3LYP-D4 in C-PCM water, in PySCF, 2 runs (8 to 9 atoms): 62 to 79 s each on 4 vCPUs (AMD EPYC)."]}